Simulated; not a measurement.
{"formula": "Ta3VO8", "space_group": "Cm", "property": "pair of antisites", "of": {"defect": "Ta and V on each other's sites", "charge": 0}, "method": {"name": "r²SCAN+U (U = 1 eV on V) supercell, relaxed in a fixed cell", "program": "dft", "known_error": "It wasn't checked against measurement; in our tests larger cells changed it by up to 0.52 eV, and may change it by more where the two atoms aren't neighbours or leave their sites."}, "notes": ["An element's sites are numbered in the order in which the structure lists them.", "The values leave out spin–orbit coupling.", "The remaining notes are on the crystal's structure and ground state.", "r²SCAN+U can choose the wrong magnetic order, or give one to a crystal that really has none."], "caution": "The crystal's structure or ground state is in some doubt; see the notes after the results.", "structure": {"cell": {"a": 12.37, "b": 4.004, "c": 6.695, "beta": 106.72}, "sites": [["Ta", "2a", 0, 0, 0], ["Ta", "2a", 0.1054, 0, 0.5918], ["Ta", "2a", 0.3169, 0, 0.0196], ["V", "2a", 0.4146, 0, 0.6052], ["O", "2a", 0.0642, 0, 0.2916], ["O", "2a", 0.1494, 0, 0.9386], ["O", "2a", 0.2625, 0, 0.673], ["O", "2a", 0.3531, 0, 0.2974], ["O", "2a", 0.4785, 0, 0.9572], ["O", "2a", 0.586, 0, 0.5971], ["O", "2a", 0.8287, 0, 0.9802], ["O", "2a", 0.9556, 0, 0.669]], "relaxed_in": "r²SCAN+U (U = 1 eV on V)", "starting_structure": "a calculated one from the Alexandria database"}, "values": {"energy_to_exchange_two_nearby_atoms_eV": null}, "ground_state": {"method": "r²SCAN+U", "program": "dft", "energy_above_hull_meV_per_atom": 95, "magnetic_order": "antiferromagnetic"}, "notes_on_the_results": {"notes": ["Its energy isn't settled. The crystal itself has a lower form, into which the defect lets it relax. With both atoms back on their own sites, the supercell of 96 atoms relaxes to 8 meV per atom under the crystal, or 0.81 eV in all. There O has moved furthest, by 0.21 Å, and to within 0.1 Å the space group is P1. In a metal, so small a gain may come from the sampling of k-points. In a supercell of 96 atoms that repeats every 10.5 Å, the calculation gave −0.51 eV for the exchange of Ta1–V (3.24 Å). The swap is set against the supercell relaxed without it, which lies 0.81 eV under the undistorted crystal. The cell's net moment changed by 0.21 μB. A lone swap's energy in this crystal may be very different, so nothing here counts as a value. A learned potential (PET-OMat) finds the crystal itself ready to distort, as DFT does, so DFT started from the undistorted crystal. Other minima weren't looked for, and one may be lower.", "The remaining notes are on the crystal's structure and ground state.", "The crystal comes out as a metal with its U, which suits insulators: a U favours moments, and an order of charges or orbitals that would open a gap can be missed."]}, "run_times": {"this_property": ["The learned potential PET-OMat, relaxations of a supercell with an antisite pair (96 atoms, 4 defect positions): 2.0 min on 16 vCPUs (AMD EPYC).", "r²SCAN+U relaxation in a fixed cell, 6 runs (96 atoms, 12 k-points, spin-polarised): from 7.2 min (12 steps) to 14 min (28 steps) on 16 vCPUs (AMD EPYC), summing to 66 min.", "r²SCAN+U single point, 14 runs (spin-polarised): from 17 s (24 atoms, 48 k-points) to 3.2 min (96 atoms, 12 k-points) on 16 vCPUs (AMD EPYC), summing to 30 min.", "r²SCAN+U single point, 2 runs (96 atoms, 144 k-points, spin-polarised): 13 min each on 32 vCPUs (AMD EPYC).", "Together these used 40 vCPU-hours.", "Its runs, timed or not, include those on the perfect crystal."]}}